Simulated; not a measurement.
{"formula": "Gd2CoPo2O6(SO4)2", "space_group": "P-1", "property": "relaxed structure and formation energy", "method": {"name": "r²SCAN+U (U = 2.3 eV on Co)", "program": "our DFT code", "known_error": "On oxides and halides with a U in our tests, it missed measured formation enthalpies by 0.03 eV per atom and volumes by 1% on average."}, "notes": ["DFT took every step of the relaxation. No distortion of lower symmetry was looked for, except any that an order of spins or orbitals brings, so the crystal may be unstable against one.", "The values with spin–orbit coupling rest on a further run, with no atom moved and the spins started along c. All the others leave it out. In our tests on six compounds, our DFT code and VASP differed by 0.01 eV per atom on average in the coupling's effect on the formation energy.", "The hull is built from a list of measured and predicted phases of these elements, in the same method. Most of those were relaxed by a learned potential and then loosely by DFT, which in a few left the potential's cell as it was.", "The energies of the metals with a U, and of O₂, F₂ and Cl₂, each have a shift that is fitted to measured formation enthalpies.", "The density takes Po's mass number as 209.", "A label such as O1 counts that element's sites, in the structure's order.", "Our list of phases has no other structure of this formula, so none was compared.", "Nearly all the compounds of Po from which the hull is built are copies of like elements' compounds, so a missing competing phase is likelier than usual.", "Polonium has no stable isotope, so this crystal is radioactive.", "Without spin–orbit coupling, the gap in r²SCAN+U of a compound of Pb, Bi or Po can be far wider than the real one, as it is in PbTe and Bi₂Te₃.", "With spin–orbit coupling a gap in r²SCAN+U is usually too narrow, so it needn't be nearer the real one than the gap without.", "r²SCAN+U can choose the wrong magnetic order, or give one to a crystal that really has none."], "caution": "Some of these results are doubtful; see the notes after them.", "structure": {"cell": {"a": 5.33, "b": 7.92, "c": 8.118, "alpha": 62.09, "beta": 72.74, "gamma": 83.72}, "sites": [["Gd", "2i", 0.0631, 0.2556, 0.5192], ["Co", "1a", 0, 0, 0], ["Po", "2i", 0.5132, 0.7322, 0.1368], ["S", "2i", 0.2574, 0.751, 0.7556], ["O", "2i", 0.1507, 0.5834, 0.7602], ["O", "2i", 0.1385, 0.7616, 0.9396], ["O", "2i", 0.1868, 0.9198, 0.5917], ["O", "2i", 0.2632, 0.9407, 0.1544], ["O", "2i", 0.2487, 0.5586, 0.3846], ["O", "2i", 0.2616, 0.1911, 0.7501], ["O", "2i", 0.456, 0.2631, 0.2725]], "relaxed_in": "r²SCAN+U (U = 2.3 eV on Co)", "before_relaxation": {"source": "a guess, made by putting other elements into another crystal's structure, with its cell estimated from like compounds, by learned potentials and a fit to DFT's volumes", "space_group": "P-1", "cell": {"a": 5.296, "b": 7.92, "c": 8.183, "alpha": 64.24, "beta": 73.01, "gamma": 85.86}, "sites": [["Gd", "2i", 0.086, 0.2504, 0.5222], ["Co", "1a", 0, 0, 0], ["Po", "2i", 0.4821, 0.7301, 0.1542], ["S", "2i", 0.2298, 0.7582, 0.7474], ["O", "2i", 0.0868, 0.6007, 0.7546], ["O", "2i", 0.1332, 0.7772, 0.9256], ["O", "2i", 0.1757, 0.9275, 0.5883], ["O", "2i", 0.2459, 0.9219, 0.1602], ["O", "2i", 0.2567, 0.5646, 0.3908], ["O", "2i", 0.2799, 0.1849, 0.7619], ["O", "2i", 0.486, 0.2689, 0.2912]]}}, "values": {"formation_energy_eV_per_atom": -2.085, "energy_above_hull_meV_per_atom": 0, "band_gap_eV": 3.31, "gap_is_direct": false, "least_direct_gap_eV": 3.6, "density_g_per_cm3": 6.2, "volume_Å3_per_atom": 13.76, "magnetic_order": "ferrimagnetic", "kind_of_order_is_decided_in_this_method": false, "net_moment_μB_per_formula_unit": 3.0, "formation_energy_with_spin_orbit_eV_per_atom": -2.03, "band_gap_with_spin_orbit_eV": 2.99, "dimensions_of_bonding": 3, "is_polar": false, "nearest_neighbours_Å": {"S–O": 1.48, "Po–O": 2.0, "Co–O": 2.03, "Gd–O": 2.25}, "neighbours": {"Gd": "8 O at 2.25 to 2.61 Å", "Co": "6 O (2 at 2.03, 2 at 2.06 and 2 at 2.17 Å) [CoO₆ octahedron]", "Po": "6 O (3 at 2.00 to 2.04 and 3 at 2.64 to 2.85 Å) [2 more O at 3.22 to 3.26 Å]", "S": "4 O (3 at 1.48 and 1 at 1.49 Å)", "O1": "1 S at 1.48 Å, 1 Gd at 2.56 Å and 1 Po at 2.85 Å", "O2": "1 S at 1.48 Å, 1 Co at 2.17 Å (S–O–Co 132°) and 1 Po at 2.84 Å", "O3": "1 S at 1.49 Å and 2 Gd at 2.50 and 2.61 Å", "O4": "1 Co at 2.03 Å, 2 Po at 2.04 and 2.64 Å and 1 Gd at 2.54 Å", "O5": "1 Po at 2.02 Å and 2 Gd at 2.30 and 2.31 Å", "O6": "1 Po at 2.00 Å, 1 Co at 2.06 Å and 1 Gd at 2.25 Å", "O7": "1 S at 1.48 Å and 1 Gd at 2.41 Å"}, "shortest_distances_of_other_pairs_Å": {"Co–Po": 3.12, "Gd–Co": 3.38, "Gd–Po": 3.51, "Gd–Gd": 3.74, "Po–Po": 3.77}, "lowest_mixture_of_other_formulas": [{"formula": "Gd2(SO4)3", "space_group": "C2/c", "share_of_atoms": 0.405, "formation_energy_eV_per_atom": -2.393, "structure_is_by_analogy": true}, {"formula": "CoPoO3", "space_group": "Pnma", "share_of_atoms": 0.238, "formation_energy_eV_per_atom": -1.214, "structure_is_by_analogy": true}, {"formula": "Gd2O2(SO4)", "space_group": "C2/c", "share_of_atoms": 0.214, "formation_energy_eV_per_atom": -3.002, "structure_is_by_analogy": true}, {"formula": "PoO2", "space_group": "Pbca", "share_of_atoms": 0.143, "formation_energy_eV_per_atom": -1.189, "structure_is_by_analogy": true}], "energy_above_that_mixture_meV_per_atom": -14}, "notes_on_the_results": {"notes": ["Through its 8 O, Gd shares edges with 2 Gd, 1 Co, 1 Po and 1 S, and corners with 4 Po and 2 S. Through its 6 O, Co shares edges with 2 Gd and 4 Po, and corners with 2 S. Through its 6 O, Po shares edges with 1 Gd, 2 Co and 1 Po, and corners with 4 Gd and 2 S. Through its 4 O, S shares an edge with 1 Gd, and corners with 2 Gd, 1 Co and 2 Po.", "The formation energy is relative to ferromagnetic hcp Gd, Co's fitted energy, simple cubic Po, orthorhombic S₈ and O₂'s fitted energy.", "The PoO₂ in the mixture lies 73 meV per atom below a measured form, which is in space group Fm-3m (COD 1534201).", "The magnetic order is undecided, since the lowest states are too close to rank with confidence.", "The gap depends on the order: in r²SCAN+U and on the same k-points, another state, with opposed spins and no net moment, has a gap that is 0.18 eV wider.", "Occupations of the d shells' natural orbitals, out of 1 for each spin, with U = 2.3 eV on Co: Co, majority 1.00 × 3, 0.99 × 2 and minority 0.99 × 2, 0.16, 0.09, 0.05.", "The electrons with a U may settle in several states, and this is the lowest that a search found in this cell.", "The band gap runs from the top of the valence bands at the zone-boundary point k = (0, 0.5, 0.5) in the majority spin to the bottom of the conduction bands at a point near k = (0.04, 0.02, 0.27) in the other. The least direct gap within one spin lies at the zone-boundary point k = (0, 0.5, 0.5). Here k is in the reciprocal axes of the conventional cell."]}, "run_times": {"relaxation_and_ground_state": ["Our DFT code, r²SCAN+U single point, 31 runs (spin-polarised): from 18 s (21 atoms, 48 k-points, light settings) to 5.8 min (21 atoms, 160 k-points) on 16 vCPUs, summing to 55 min.", "Our DFT code, r²SCAN+U single point, 2 runs (21 atoms, 24 k-points, spin-polarised, light settings): 73 s to 1.8 min each on 4 vCPUs (Intel Xeon).", "Our DFT code, r²SCAN+U search for the lowest filling of the orbitals, 3 runs (21 atoms, 12 k-points, spin-polarised, light settings): 67 s to 3.3 min each on 4 vCPUs (Intel Xeon), summing to 7.5 min.", "Our DFT code, r²SCAN+U relaxation, 2 runs (21 atoms, 45 k-points, spin-polarised): 7.7 min (13 steps) and 10 min (18 steps) on 16 vCPUs (Intel Xeon).", "Our DFT code, r²SCAN+U single point with band energies, 3 runs (21 atoms, spin-polarised): from 1.8 min (36 k-points, bands at 18 k-points) to 23 min (160 k-points, bands at 151 k-points) on 16 vCPUs (Intel Xeon), summing to 30 min.", "Our DFT code, r²SCAN+U+SOC single point with band energies, 2 runs (21 atoms, 36 k-points): 14 min (bands at 18 k-points) and 62 min (with a search for the band edges over many further k-points) on 16 vCPUs (Intel Xeon).", "Together these used 48 vCPU-hours."]}}